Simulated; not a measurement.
{"formula": "Nb3Au2", "space_group": "I4/mmm", "property": "Bader charges", "method": {"name": "r²SCAN, with Bader's analysis of the density", "program": "our DFT code", "known_error": "In our tests on over 100 crystals, our DFT code's and VASP's mean charges of an element differed by 0.01 e in the median, and by about 0.3 e at most, in perchlorates, where our DFT code's match a calculation with all the electrons."}, "notes": ["Sites are numbered by element in the order of the structure's list, and are given only where an element's atoms differ by 0.05 e or more.", "A Bader charge is not an oxidation state: in a salt it's usually smaller, and in an alloy it also counts how the atoms share the space.", "Our own script averages the atoms' charges, and gives any maximum of the density on a bond between two like atoms of a non-metal or metalloid to those atoms.", "Electrons between the atoms, as in an electride, count as an atom's unless the density has a maximum there.", "The values leave out spin–orbit coupling."], "structure": {"cell": {"a": 3.403, "c": 15.275}, "sites": [["Nb", "2a", 0, 0, 0], ["Nb", "4e", 0, 0, 0.3999], ["Au", "4e", 0, 0, 0.1995]], "relaxed_in": "r²SCAN", "starting_structure": "a measured one from the Crystallography Open Database"}, "values": {"mean_charges_e": {"Nb": 0.54, "Au": -0.8}, "charges_of_unlike_sites_e": {"Nb1": 0.2, "Nb2": 0.7}, "mean_basin_volumes_Å3": {"Nb": 16.2, "Au": 19.9}}, "ground_state": {"method": "r²SCAN", "program": "our DFT code", "energy_above_hull_meV_per_atom": 0, "magnetic_order": "none"}, "run_times": {"this_property": ["Our DFT code, r²SCAN single point with Bader charges (5 atoms, 1,125 k-points): 17 s on 4 vCPUs (Intel Xeon)."]}}